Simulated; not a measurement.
{"formula": "CsCuZrS3", "space_group": "Cmcm", "property": "the band gap in LAK, TASK, mTASK or HLE17, semilocal stand-ins for a hybrid", "method": {"name": "a meta-GGA made for gaps, starting from the crystal as relaxed in r²SCAN", "program": "VASP 6.6.1", "settings": {"functional": "mTASK"}, "run_in": "mTASK", "in_general": "Each meta-GGA is self-consistent on the ground state's structure and magnetic order, without spin–orbit coupling. Against measured gaps, our mean signed errors for s–p semiconductors and for insulators over 4.5 eV were: TASK +0.1 and −0.5 eV, mTASK +0.4 and +0.5, LAK −0.2 and −2.4, HLE17 −0.3 and −1.7, and r²SCAN −0.6 and −2.5. All were low for oxides with empty d shells, and TASK averaged −0.7 in oxides and fluorides. VASP gives the levels, and our own scripts find the band edges. Any check in GPAW calls Libxc through a wrapper of our own for LAK and HLE17, and makes some of its PAW files afresh."}, "structure": {"cell": {"a": 3.786, "b": 15.514, "c": 9.86}, "sites": [["Cs", "4c", 0, 0.258, 0.25], ["Cu", "4c", 0, 0.5338, 0.25], ["Zr", "4a", 0, 0, 0], ["S", "4c", 0, 0.9459, 0.25], ["S", "8f", 0, 0.3901, 0.5521]], "relaxed_in": "r²SCAN", "starting_structure": "a calculated one from the Alexandria database"}, "values": {"band_gap_in_mTASK_in_eV": 1.33, "excess_of_the_least_direct_gap_over_the_band_gap_in_mTASK_in_eV": 0}, "notes_on_the_results": {"notes": ["Band gap in mTASK, by VASP, on the structure that r²SCAN gave: 1.33 eV, direct, at Γ.", "Band gap in r²SCAN itself, by our DFT code in the ground state: 0.87 eV, direct, at Γ."]}, "run_times": {"this_calculation": ["VASP, mTASK ground state and band-edge search (12 atoms, 81 k-points): 6.2 min on 16 vCPUs (Intel Xeon)."]}}